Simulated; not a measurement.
{"formula": "Cu2FeGa", "space_group": "P4/mmm", "property": "plasma frequency and Fermi velocity", "method": {"name": "r²SCAN", "program": "The DFT code and BoltzTraP2 26.3.1", "known_error": "In our tests on 28 metals, its plasma frequencies missed the measured ones by 13% in the median and were mostly too high, most of all in the magnets Fe and FeSn, at 1.7 and 2.6 times the measured."}, "notes": ["BoltzTraP2 interpolated the bands from 195 irreducible k-points. The sums over the Fermi surface are at 300 K, without spin–orbit coupling. The plasma frequency is Drude's, unscreened. All electrons are taken to have one mean free path λ, which isn't calculated. Correlations that make electrons heavier are left out.", "These are the figures of the magnetic order that is given, and can change much with that order.", "The remaining notes are on the crystal's structure and ground state.", "r²SCAN puts the magnetic metals Cr, Fe and Co too low in energy beside many of their compounds, so one that has been made can seem unstable, most of all where that element is among its competing phases.", "r²SCAN can give a metal moments that are too large, or that the real one lacks, and can choose the wrong order."], "values": {"plasma_frequency_eV": 4.04, "rms_fermi_velocity_1e5_m_per_s": 3.89, "resistivity_times_mean_free_path_1e-16_ohm_m2": 14.2, "lowest_plasma_frequency_eV": 2.13, "highest_plasma_frequency_eV": 4.72, "resistivity_times_mean_free_path_along_best_axis_1e-16_ohm_m2": 11.3, "resistivity_times_mean_free_path_along_worst_axis_1e-16_ohm_m2": 29.4}, "structure": {"cell": {"a": 3.63, "c": 3.699}, "sites": [["Cu", "2e", 0, 0.5, 0.5], ["Fe", "1a", 0, 0, 0], ["Ga", "1c", 0.5, 0.5, 0]], "relaxed_in": "r²SCAN", "starting_structure": "a calculated one from the Alexandria database"}, "ground_state": {"method": "r²SCAN", "program": "dft", "energy_above_hull_meV_per_atom": 89, "magnetic_order": "antiferromagnetic"}, "notes_on_the_results": {"notes": ["The plasma frequency is 4.72 eV in the ab plane and 2.13 along c, with a root mean square of 4.04. On their own k-mesh, these sums have 0.50 states per eV and atom at the Fermi level.", "The resistivity times λ is 11.3 × 10⁻¹⁶ Ω m² in the ab plane and 29.4 along c, with a harmonic mean of 14.2."]}, "run_times": {"this_property": ["r²SCAN single point with band energies, 3 runs (8 atoms, 968 k-points, spin-polarised): from 13 s (bands at 90 k-points) to 35 s (bands at 320 k-points) on 16 vCPUs, summing to 62 s.", "BoltzTraP2, band interpolation and Boltzmann transport, 2 runs (8 atoms, 14 bands): 13 s (90 irreducible k-points) and 14 s (195 irreducible k-points) on 4 vCPUs (Intel Xeon).", "Together these used 18 vCPU-minutes."]}}